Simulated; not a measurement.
{"formula": "Sr2La2Cu3FeO10", "space_group": "Pbam", "property": "band gap", "method": {"name": "HSE06, without phonons or spin–orbit coupling", "program": "dft", "known_error": "In our tests HSE06 left no gap in two magnets that are measured to have one of about 1 eV or more."}, "notes": ["The calculation keeps the crystal's symmetry, so it could miss a gap that needs orbitals or charges to order, or atoms to pair.", "The remaining notes are on the crystal's structure and ground state.", "r²SCAN+U can choose the wrong magnetic order, or give one to a crystal that really has none."], "caution": "The crystal's structure or ground state is in some doubt; see the notes after the results.", "values": {"band_gap_eV": 0.0, "sizes_of_the_largest_moments_within_atomic_spheres_μB": {"Fe": 3.9, "Cu": 0.56}}, "structure": {"cell": {"a": 10.75, "b": 10.747, "c": 3.891}, "sites": [["Sr", "4g", 0.0247, 0.2535, 0], ["La", "4g", 0.2434, 0.529, 0], ["Cu", "2b", 0, 0, 0.5], ["Cu", "4h", 0.2242, 0.777, 0.5], ["Fe", "2d", 0, 0.5, 0.5], ["O", "2a", 0, 0, 0], ["O", "2c", 0, 0.5, 0], ["O", "4g", 0.2232, 0.7807, 0], ["O", "4h", 0.1038, 0.6526, 0.5], ["O", "4h", 0.1283, 0.114, 0.5], ["O", "4h", 0.1607, 0.4061, 0.5]], "relaxed_in": "r²SCAN+U (U = 2.5 eV on Fe)", "starting_structure": "a calculated one from the Materials Project"}, "ground_state": {"method": "r²SCAN+U", "program": "dft", "energy_above_hull_meV_per_atom": 0, "band_gap_eV": 0.0, "magnetic_order": "antiferromagnetic"}, "notes_on_the_results": {"notes": ["The remaining notes are on the crystal's structure and ground state.", "The crystal comes out as a metal with its U, which suits insulators: a U favours moments, and an order of charges or orbitals that would open a gap can be missed."]}, "run_times": {"this_property": ["HSE06 single point with band energies, 2 runs (72 atoms, 8 k-points, bands at 3 k-points, spin-polarised): 2.4 to 3.1 min each on 32 vCPUs (AMD EPYC).", "PBEsol+U single point, 2 runs (72 atoms, 4 k-points, spin-polarised): 37 to 41 s each on 4 vCPUs (AMD EPYC).", "PBEsol+U search for the lowest filling of the orbitals (72 atoms, 4 k-points, spin-polarised, light settings): 8.1 min on 16 vCPUs (AMD EPYC).", "Together these used 5.2 vCPU-hours."]}}